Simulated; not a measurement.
{"material": "amorphous Sb₃₁As₁₉Se₅₀", "family": "infrared chalcogenide glasses", "design": {"base": "Se", "second": "As", "second_percent": 19, "third": "Sb", "third_percent": 31, "fourth": null, "fourth_percent": 0}, "nominal_atomic_percent": {"As": 19.0, "Sb": 31.0, "Se": 50.0}, "method": "One cell of this glass, which learned potentials quenched from the melt and DFT then relaxed. One cell's values scatter about the glass's. The melts were cooled under a load, which was chosen to bring six trial glasses near their measured densities. So fast a quench leaves more disorder than a real glass has, and the composition may really crystallise or unmix. VASP then calculated the cells in r²SCAN+rVV10 at one k-point, without spin. A cell counts as relaxed if no force is over 0.15 eV/Å. A learned potential proposes how the ions follow a strain or a field, and directions in which it slides are pinned. That can leave one cell's modulus a fifth too high. The moduli are Voigt's averages, an upper bound. Neighbours are counted within 0.4 Å of the sum of their covalent radii but not across four-membered rings, and their means are over the atoms. The mean bond length averages each kind of bond's median. The formation energy is from the elements' crystals and molecules, whose runs had their own cutoff and k-meshes, with no correction. The electrons' responses are plain r²SCAN's. The spectrum is of independent electrons on a finer mesh, with the empty bands raised by HSE06's shift. Tauc's line is fitted where α is 100,000 to 400,000 per cm. The index is at 1550 nm, from that spectrum alone. The index leaves out the defects' absorption, below the Tauc gap or under 0.25 eV in r²SCAN. A nearly gapless cell's index can be a fifth from the others'.", "check_against_measurements": {"summary": "Against measurements on chalcogenide films and glasses, this method's mean error, and its root-mean-square error in a change, were: density 3% low and 4% (32 cases, and 1 with no value); Young's modulus 14% low and 20% (32 cases); index 7% high and 11% (18 cases); dielectric constant κ 4% high and 24% (8 cases, and 2 with no value); Tauc gap 22% low and 29% (27 cases). Over amorphous materials of all sorts, they were 1% high and 2% for 50 bond lengths, and 1% high and 13% for 53 coordination numbers. Between like materials the Tauc gap did no better than predicting no change. There were too few cases to judge dielectric constant κ. No formation energy or thermal conductivity was compared.", "properties": {"density": {"bar": "met", "least_change_taken_as_resolved": "10%"}, "Young's modulus": {"bar": "missed, with an error in a change of 20%, against a bar of 13% and 44% for predicting no change", "least_change_taken_as_resolved": "22%"}, "refractive index": {"bar": "missed, with an error in a change of 11%, against a bar of 3.5% and 22% for predicting no change", "least_change_taken_as_resolved": "13%"}, "mean bond length": {"bar": "missed, with an error in a change of 2.7% among films, against a bar of 2% and 22% for predicting no change", "least_change_taken_as_resolved": "4%"}, "mean coordination number": {"bar": "missed, with an error in a change of 13% (15% among films), against a bar of 10% and 69% for predicting no change", "least_change_taken_as_resolved": "17%"}}, "failed": {"Tauc gap, between like materials": "an error in a change of 29%, against a bar of 9% and 24% for predicting no change"}}, "atoms_in_the_cell": {"As": 19, "Sb": 31, "Se": 50}, "density_g_per_cm3": 5.017, "youngs_modulus_gpa": 13.408, "mean_coordination": 2.6, "mean_bond_length_angstrom": 2.6, "formation_energy_ev_per_atom": -0.095, "bulk_modulus_gpa": 13.485, "shear_modulus_gpa": 5.024, "failures": [], "structure_from_the_learned_potential": {"cubic_cell_side_angstrom": 14.284, "positions_angstrom": {"As": [[6.088, 8.899, 8.033], [11.418, 10.957, 13.717], [8.824, 4.645, 0.159], [5.667, 6.655, 0.532], [0.082, 7.731, 7.86], [7.369, 1.537, 13.964], [13.805, 6.915, 11.832], [9.494, 12.365, 13.062], [0.895, 5.901, 1.143], [2.059, 12.941, 1.096], [13.138, 7.307, 1.186], [4.991, 4.337, 1.149], [7.69, 6.555, 13.412], [8.773, 3.03, 12.553], [4.907, 7.607, 11.187], [7.212, 3.256, 1.45], [7.822, 0.055, 6.653], [0.305, 3.477, 1.38], [1.204, 4.04, 10.655]], "Sb": [[4.364, 1.044, 13.823], [5.486, 11.522, 7.662], [11.866, 3.897, 0.94], [2.207, 13.231, 10.48], [13.225, 1.335, 11.339], [9.655, 0.104, 0.631], [3.912, 9.416, 4.37], [1.937, 0.21, 3.992], [8.169, 9.144, 9.719], [7.811, 8.991, 5.968], [9.156, 3.389, 4.275], [13.569, 5.395, 4.784], [8.062, 11.014, 0.6], [10.532, 6.501, 6.968], [5.638, 13.376, 2.739], [13.872, 9.627, 11.224], [13.653, 12.686, 7.166], [5.602, 11.996, 11.536], [6.587, 5.461, 11.232], [13.573, 4.568, 8.758], [13.39, 12.701, 13.265], [1.909, 1.253, 6.752], [10.77, 1.367, 7.73], [3.326, 7.052, 7.428], [12.274, 12.78, 3.444], [10.098, 9.638, 3.37], [6.372, 1.996, 9.249], [3.311, 4.837, 4.186], [4.917, 9.615, 0.872], [10.565, 12.26, 9.289], [6.148, 4.936, 7.08]], "Se": [[13.337, 9.725, 8.676], [9.217, 12.072, 2.738], [3.895, 12.788, 4.526], [6.472, 9.254, 11.984], [8.42, 6.464, 5.413], [12.571, 10.289, 2.914], [2.001, 4.957, 6.493], [11.957, 6.82, 13.424], [13.993, 3.647, 12.468], [9.899, 9.292, 7.454], [1.749, 8.871, 6.399], [4.87, 6.977, 4.555], [13.054, 12.997, 9.801], [4.54, 1.409, 2.26], [1.742, 0.465, 13.857], [9.32, 8.761, 1.029], [3.833, 7.05, 13.255], [4.513, 3.75, 8.895], [6.153, 10.077, 3.104], [1.807, 7.37, 9.603], [10.923, 12.867, 6.709], [4.41, 0.231, 10.907], [13.536, 0.952, 6.534], [11.162, 3.924, 5.918], [0.443, 12.338, 4.331], [8.147, 3.36, 7.804], [5.55, 0.619, 7.193], [11.77, 5.915, 2.689], [12.245, 7.782, 5.506], [0.321, 3.081, 3.701], [2.667, 9.288, 2.093], [11.31, 9.895, 11.571], [1.057, 6.786, 3.364], [7.176, 12.285, 9.489], [8.442, 6.511, 9.745], [7.322, 12.103, 5.818], [10.777, 1.779, 13.187], [9.678, 0.351, 9.915], [4.424, 12.346, 0.466], [8.391, 0.843, 4.435], [2.226, 13.122, 7.784], [12.753, 14.039, 1.155], [1.108, 1.726, 9.893], [12.284, 6.41, 10.056], [11.747, 2.925, 9.725], [5.451, 3.496, 5.045], [10.919, 2.216, 2.712], [0.894, 11.126, 0.011], [4.087, 3.598, 13.322], [3.532, 10.898, 10.452]]}}, "structure_relaxed_by_dft": {"cubic_cell_side_angstrom": 14.466, "positions_angstrom": {"As": [[6.228, 8.974, 8.28], [11.533, 11.032, 14.016], [9.008, 4.425, 0.113], [5.793, 6.371, 0.443], [0.531, 8.32, 7.88], [7.64, 1.323, 14.149], [13.85, 6.992, 11.801], [9.549, 12.416, 13.461], [0.507, 6.447, 0.968], [1.69, 13.221, 1.072], [12.743, 7.57, 0.843], [5.125, 4.025, 0.815], [7.919, 6.448, 13.632], [9.096, 2.778, 12.708], [5.098, 7.434, 11.278], [7.354, 3.062, 1.428], [8.159, 0.067, 6.71], [0.42, 3.902, 1.131], [1.219, 4.215, 10.55]], "Sb": [[4.496, 0.672, 13.847], [5.692, 11.645, 7.901], [12.039, 3.928, 0.818], [2.318, 13.162, 10.349], [13.688, 1.391, 11.412], [9.865, 0.041, 0.711], [3.981, 10.059, 5.207], [2.156, 0.345, 4.021], [8.322, 9.217, 9.952], [7.749, 8.952, 6.07], [9.477, 3.332, 4.147], [13.228, 5.628, 4.413], [8.054, 11.043, 0.813], [10.538, 6.649, 7.108], [5.65, 13.232, 2.63], [14.128, 9.622, 11.228], [13.866, 13.06, 7.172], [5.593, 11.978, 11.734], [6.928, 5.425, 11.356], [13.603, 4.57, 8.779], [13.392, 12.854, 13.44], [1.956, 1.416, 6.82], [10.542, 1.597, 8.116], [3.837, 6.703, 7.389], [12.605, 13.154, 3.429], [10.258, 9.867, 3.537], [6.744, 1.905, 9.639], [2.85, 5.003, 4.026], [4.011, 9.668, 1.479], [10.922, 12.416, 9.249], [5.731, 4.517, 6.944]], "Se": [[13.289, 9.833, 8.795], [9.081, 12.153, 2.963], [4.169, 13.309, 4.767], [6.56, 9.161, 12.14], [8.453, 6.484, 5.573], [12.721, 10.613, 3.019], [1.773, 5.358, 6.373], [11.793, 6.738, 13.284], [14.357, 3.798, 12.472], [9.92, 9.331, 7.467], [2.185, 10.007, 7.27], [4.728, 7.522, 5.085], [13.304, 13.382, 9.814], [4.799, 1.154, 2.028], [1.848, 0.609, 13.983], [9.474, 8.886, 1.217], [4.004, 6.825, 13.297], [4.733, 3.553, 9.171], [5.952, 10.008, 3.086], [1.555, 7.704, 9.951], [11.232, 12.976, 6.678], [4.466, 14.422, 10.941], [13.835, 1.167, 6.604], [11.053, 3.911, 6.105], [0.535, 12.723, 4.386], [8.586, 3.302, 8.399], [5.984, 0.717, 7.442], [11.478, 6.098, 2.385], [12.33, 7.791, 5.55], [0.79, 3.379, 3.477], [2.241, 10.066, 3.281], [11.545, 10.295, 11.718], [0.558, 7.176, 3.228], [7.323, 12.299, 9.838], [8.625, 6.583, 9.813], [7.603, 12.247, 6.083], [11.144, 1.585, 13.411], [9.76, 0.134, 10.148], [4.107, 12.238, 0.647], [8.38, 0.908, 4.432], [2.38, 13.418, 7.684], [13.555, 14.308, 1.199], [1.346, 1.827, 9.954], [12.38, 6.505, 9.979], [11.966, 2.939, 10.037], [4.623, 3.256, 4.953], [11.521, 2.326, 2.823], [0.934, 11.351, 14.117], [4.699, 3.169, 13.075], [3.68, 10.875, 10.362]]}}, "run_times": ["melt and quench on a learned NEP in LAMMPS, and an anneal on PET-MAD-S 1.6, 6 runs (100 atoms): 1,174 to 1,238 s each on 4 vCPUs (AMD EPYC).", "r²SCAN+rVV10 relaxation in VASP, 6 runs (100 atoms): 496 to 971 s each on 16 vCPUs (AMD EPYC, Intel Xeon).", "r²SCAN response to a field in VASP, with no result: 7,805 s on 16 vCPUs (AMD EPYC).", "r²SCAN+rVV10 elastic constants in VASP, 6 runs (100 atoms): 803 to 1,660 s each on 16 vCPUs (AMD EPYC, Intel Xeon).", "HSE06 levels in VASP, 4 runs (100 atoms): 184 to 259 s each on 16 vCPUs (AMD EPYC, Intel Xeon).", "r²SCAN optical spectrum in VASP, 4 runs (100 atoms): 326 to 709 s each on 16 vCPUs (AMD EPYC, Intel Xeon).", "r²SCAN response to a field in VASP, 3 runs (100 atoms): 2,369 to 5,423 s each on 16 vCPUs (AMD EPYC).", "r²SCAN+rVV10 force constants in VASP, 2 runs (100 atoms): 529 to 583 s each on 16 vCPUs (AMD EPYC)."]}